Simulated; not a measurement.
{"formula": "CaSe", "space_group": "Fm-3m", "property": "relaxed structure and ground state", "method": {"name": "PBEsol", "program": "VASP 6.6.1", "in_general": "The crystal is relaxed with density functional theory in VASP, a plane-wave PAW code, using PBEsol, a GGA functional, with spin. DFT starts from a learned potential's guess (PET-MAD or PET-OMat) where that lies near the starting structure, and from the starting structure too where the guess goes far. A few collinear magnetic orders are tried wherever a moment survives, and the relaxation keeps the starting symmetry unless such an order lowers it. All this is at 0 K, for perfectly ordered crystals, without zero-point energy, spin–orbit coupling, a Hubbard U or long-range dispersion forces. VASP gives the energies, forces and stresses, and our own optimiser moves the atoms and the cell, with the stress corrected for the finite cutoff."}, "structure": {"cell": {"a": 5.866}, "sites": [["Ca", "4a", 0, 0, 0], ["Se", "4b", 0.5, 0.5, 0.5]], "relaxed_in": "PBEsol", "starting_structure": "a measured one from the Crystallography Open Database", "before_relaxation": {"space_group": "Fm-3m", "cell": {"a": 5.91}, "sites": [["Ca", "4a", 0, 0, 0], ["Se", "4b", 0.5, 0.5, 0.5]]}}, "values": {"volume_Å3_per_atom": 25.24, "density_g_per_cm3": 3.92, "formation_energy_eV_per_atom": -2.051, "band_gap_eV": 1.87, "least_direct_gap_eV": 2.85, "magnetic_order": "none"}, "measured": ["Measured at an unlisted temperature: a = 5.910 Å (Wyckoff, Crystal Structures, volume 1, 1963; COD 9008607). That cell is probably in the old kX units, and so may be 0.2% too short. The relaxed volume is 2.2% smaller."], "notes_on_the_results": {"notes": ["Relaxed CaSe: space group Fm-3m, 2 atoms in the primitive cell, 25.24 Å³ per atom, 3.92 g/cm³", "Neighbours: Ca has 6 Se at 2.93 Å [CaSe₆ octahedron]. Se has 6 Ca at 2.93 Å.", "Formation energy: −2.051 eV per atom, from fcc Ca (space group Fm-3m) and trigonal Se (space group P3_121).", "Magnetism: no moments survive from a start with parallel spins.", "Band gap (PBEsol): 1.87 eV, indirect, from Γ to X. The least direct gap is 2.85 eV, at X."]}, "run_times": {"this_calculation": ["The learned potential PET-MAD, first guess at the structure, which DFT may not use (2 atoms): 12 s on 4 vCPUs (Intel Xeon).", "VASP, PBEsol single point, 2 runs (2 atoms): 6 s (7×7×7 k-mesh) and 7 s (5×5×5 k-mesh, spin-polarised, light settings) on 16 vCPUs.", "The learned potential PET-OMat, finite-difference Hessian to precondition DFT's relaxation (2 atoms): 8 s on 4 vCPUs (AMD EPYC).", "VASP, PBEsol relaxation (2 atoms, 5×5×5 k-mesh, 3 steps): 9 s on 16 vCPUs (AMD EPYC).", "VASP, PBEsol single point with band energies (2 atoms, 6×6×6 k-mesh, bands at 52 k-points): 12 s on 16 vCPUs (AMD EPYC).", "Together these used 10 vCPU-minutes."]}}